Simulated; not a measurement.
{"formula": "WMo2Te6", "space_group": "P-6m2", "property": "refractive index and optical absorption", "method": {"name": "r²SCAN with spin–orbit coupling, by independent particles, with the shift that would give HSE06's gap without the coupling, and without excitons, local fields or phonons", "program": "dft", "known_error": "In our tests it missed 15 measured gaps of compounds of Tl, Pb or Bi by 0.4 eV on average, mostly too low, and eight refractive indices were 4% too high."}, "notes": ["Each transition is smeared by 0.1 eV, which limits how well an onset is placed.", "Local fields would lower the index and the absorption most for light polarised perpendicular to its layers. In our tests on four layered semiconductors, that index less the one within the layers was 0.2 to 0.6 too high, so a large birefringence may be half the real one, and a small one many times too small or of the wrong sign.", "The onsets share the error of HSE06's gap. In our tests on 150 semiconductors to which it gave 1 to 4 eV, HSE06 missed the measured gap by 0.3 eV on average, and was up to about 1 eV too narrow in ionic ones.", "The remaining notes are on the crystal's structure and ground state.", "Without spin–orbit coupling, a narrow gap in r²SCAN+rVV10 of a compound of Sb, Te, Hg or Tl can be too wide as well as too narrow.", "With spin–orbit coupling a gap in r²SCAN+rVV10 is usually too narrow, so it needn't be nearer the real one than the gap without."], "structure": {"cell": {"a": 3.539, "c": 22.032}, "sites": [["W", "1a", 0, 0, 0], ["Mo", "2h", "1/3", "2/3", 0.3223], ["Te", "2g", 0, 0, 0.2408], ["Te", "2g", 0, 0, 0.4037], ["Te", "2h", "1/3", "2/3", 0.0817]], "relaxed_in": "r²SCAN+rVV10", "starting_structure": "a calculated one from the Alexandria database"}, "values": {"refractive_index_at_long_wavelengths": 3.77, "electronic_permittivity": 14.2, "refractive_index_at_589_nm": 4.56, "refractive_index_at_589_nm_by_polarisation": {"across c": 4.95, "along c": 3.76}, "birefringence_at_long_wavelengths": 0.855, "birefringence_at_589_nm": 1.189, "abbe_number": null, "onset_of_direct_absorption_at_1_per_μm_eV": 1.22, "onset_above_band_gap_eV": 0.23, "onset_of_direct_absorption_at_10_per_μm_eV": 1.67, "direct_absorption_at_589_nm_per_μm": 30, "efficiency_of_an_ideal_solar_cell_0.5_μm_thick_by_direct_absorption_percent": 25.5}, "ground_state": {"method": "r²SCAN+rVV10", "program": "dft", "energy_above_hull_meV_per_atom": 22, "magnetic_order": "none"}, "notes_on_the_results": {"notes": ["Every transition is moved up by 0.31 eV, which without the coupling would make the least direct gap 1.31 eV, as in HSE06. The coupling narrows r²SCAN's least direct gap by 0.26 eV, to 0.74 eV, which the shift makes 1.05 eV. It narrows r²SCAN's band gap by 0.26 eV, and the same change turns the 1.24 eV in HSE06 into 0.98 eV.", "Some polarisation reaches 1 per μm at 1.20 eV, and at 1.73 eV all of them do, a spread of 0.53 eV. By axis, it is first reached at 1.20 eV across c and 1.73 eV along c.", "Up to 8 eV, the mean ε₂, smoothed by 0.1 eV, has peaks of 13 at 2.2 eV, 15 at 3.2 eV and 15 at 4.5 eV.", "Light of 589 nm lies above the direct gap, so the index there is the real part of a complex one, which we haven't tested and which can change fast with the wavelength. The mean index doesn't rise from 656 nm to 486, where it is 4.58 and 4.01, so it has no Abbe number.", "Sunlight (AM1.5G) offers 49.2 mA/cm² above the band gap of 0.98 eV, of which a film 500 nm thick on a mirror, with no reflection at its front, absorbs 40.3 by direct transitions. With only the radiative loss of a perfect absorber with that gap, a film's efficiency would be 25.5%.", "Without the coupling, by the same functional and shift, absorption would reach 1 per μm at 1.37 eV, which is 0.13 eV above its band gap of 1.24 eV; the spread between polarisations would be 0.55 eV; at 589 nm the absorption would be 30 per μm and the index 4.67; a film's efficiency would be 29.8%."]}, "run_times": {"this_property": ["r²SCAN single point, 2 runs (9 atoms): 9 s (49 k-points) and 21 s (242 k-points) on 4 vCPUs (AMD EPYC).", "r²SCAN single point with band energies, 2 runs (9 atoms, 162 k-points): 23 s (bands at 21 k-points) and 40 s (bands at 75 k-points) on 4 vCPUs (AMD EPYC).", "HSE06 single point with band energies (9 atoms, 128 k-points, bands at 4 k-points): 88 s on 16 vCPUs (AMD EPYC).", "HSE06 single point (9 atoms, 128 k-points): 76 s on 16 vCPUs (AMD EPYC).", "r²SCAN+SOC single point with band energies (9 atoms, 128 k-points, with a search for the band edges over many further k-points): 19 s on 16 vCPUs (AMD EPYC).", "r²SCAN+SOC single point with independent-particle optics (9 atoms, 200 k-points, 12,800-point k-mesh for the optics, 118 empty bands): 69 min on 32 vCPUs (AMD EPYC).", "r²SCAN single point with independent-particle optics (9 atoms, 200 k-points, 12,800-point k-mesh for the optics, 59 empty bands): 7.4 min on 16 vCPUs (AMD EPYC).", "r²SCAN single point with independent-particle optics (9 atoms, 200 k-points, 59 empty bands, k·p interpolation between the k-points): 7.2 min on 4 vCPUs (AMD EPYC).", "Together these used 40 vCPU-hours."]}}